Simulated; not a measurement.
{"formula": "VNiB2", "space_group": "Pnma", "property": "orbital make-up of the electronic states", "method": {"name": "r²SCAN, with Löwdin's projections of the states", "program": "our DFT code", "known_error": "In our tests on 61 crystals, our DFT code and VASP agreed within 0.05 eV on a centre and 1 point on a share nine times in ten, but another choice of orbitals often changes a share by 10 to 60% of itself, and typically moves a centre by 0.1 eV, or by 0.3 for an early metal's d and 0.7 for a metal's p."}, "notes": ["Our DFT code projects the states on free atoms' orbitals, made orthogonal by Löwdin's method, and our own script averages over energy, so counts and shares are approximate.", "A shell's centre is the mean energy of the middle 80% of its filled states, over all its element's atoms, and its marks are the means around their 10% and 90% points. Its count includes its share of the bonds, so a formally empty shell has one too.", "Energies are from the Fermi level, and states are counted down to −12 eV, or −17 for V 3d and B 2p. A shell may have gaps between its marks, so its centre is a mean and needn't be a level. Weight in a distant band can pull a mark far out, and the centre too.", "Densities of states are of both spins, and are converged to about 5%, except beside narrow peaks and in dips. Those at the Fermi level are averaged over about 0.1 eV, so beside a steep edge they take in its tail.", "The rest of the states lies in shells that aren't named, such as most elements' outer s, or in no orbital, as between the atoms. Most metals' empty p shells aren't projected on, so their neighbours' counts and shares take in part of that weight."], "values": {"filled_shells": {"V 3d": {"electrons_per_atom": 3.9, "centre_eV": -2.65, "lower_mark_eV": -6.5, "upper_mark_eV": -0.4}, "Ni 3d": {"electrons_per_atom": 8.7, "centre_eV": -2.88, "lower_mark_eV": -5.3, "upper_mark_eV": -1.0}, "B 2p": {"electrons_per_atom": 2.7, "centre_eV": -5.15, "lower_mark_eV": -9.5, "upper_mark_eV": -1.8}}, "states_at_the_fermi_level_per_eV_per_atom": 0.38, "mean_states_per_eV_per_atom_in_ranges_from_the_fermi_level": {"−1.5 to 0 eV": 0.6, "−0.3 to 0 eV": 0.45, "0 to 0.3 eV": 0.65, "0 to 1.5 eV": 0.54}, "shares_at_the_fermi_level_percent": {"V 3d": 56, "Ni 3d": 31, "B 2p": 11, "the rest": 2}, "states_at_the_fermi_level_per_eV_per_atom_of_its_element": {"V 3d": 0.85, "Ni 3d": 0.47, "B 2p": 0.08}}, "structure": {"cell": {"a": 5.802, "b": 3.014, "c": 7.829}, "sites": [["V", "4c", 0.1282, 0.25, 0.1287], ["Ni", "4c", 0.4967, 0.25, 0.8821], ["B", "4c", 0.161, 0.25, 0.8351], ["B", "4c", 0.2477, 0.25, 0.427]], "relaxed_in": "r²SCAN", "starting_structure": "a calculated one from the Alexandria database"}, "ground_state": {"method": "r²SCAN", "program": "our DFT code", "energy_above_hull_meV_per_atom": 83, "magnetic_order": "none"}, "notes_on_the_results": {"notes": ["Within 1.5 eV of the Fermi level the density of states, per eV and atom and averaged over about 0.1 eV, is highest (0.91) at −1.15 eV. Within 1.5 eV of the Fermi level it is lowest (0.34) at −0.05 eV."]}, "run_times": {"this_property": ["Our DFT code, r²SCAN single point with density of states (16 atoms, 360 k-points, 2,376-point k-mesh for the density of states): 37 s on 16 vCPUs (AMD EPYC)."]}}